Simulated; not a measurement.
{"formula": "NaTlCl2", "space_group": "R-3m", "property": "orbital make-up of the electronic states", "method": {"name": "r²SCAN+rVV10, with Löwdin's projections of the states", "program": "our DFT code", "known_error": "In our tests on 61 crystals, our DFT code and VASP agreed within 0.05 eV on a centre and 1 point on a share nine times in ten, but another choice of orbitals often changes a share by 10 to 60% of itself, and typically moves a centre by 0.1 eV, or by 0.3 for an early metal's d and 0.7 for a metal's p."}, "notes": ["Our DFT code projects the states on free atoms' orbitals, made orthogonal by Löwdin's method, and our own script averages over energy, so counts and shares are approximate.", "A shell's centre is the mean energy of the middle 80% of its filled states, over all its element's atoms, and its marks are the means around their 10% and 90% points. Its count includes its share of the bonds, so a formally empty shell has one too.", "Energies are from the valence-band top, and states are counted down to −17 eV. A shell may have gaps between its marks, so its centre is a mean and needn't be a level. Weight in a distant band can pull a mark far out, and the centre too.", "The shares of the highest filled and the lowest empty state are means over any states that are degenerate with them. Those within 0.3 eV can differ, since a flatter band nearby can outweigh that state.", "The rest of the states lies in shells that aren't named, such as most elements' outer s, or in no orbital, as between the atoms. Most metals' empty p shells aren't projected on, so their neighbours' counts and shares take in part of that weight.", "These states are calculated without spin–orbit coupling, which would split Tl 6p.", "The remaining notes are on the crystal's structure and ground state.", "Without spin–orbit coupling, the gap in r²SCAN+rVV10 of a halide of Tl or Pb is typically about 10% too narrow.", "With spin–orbit coupling a gap in r²SCAN+rVV10 is usually too narrow, so it needn't be nearer the real one than the gap without."], "values": {"filled_shells": {"Tl 6s": {"electrons_per_atom": 1.9, "centre_eV": -3.27, "lower_mark_eV": -4.8, "upper_mark_eV": -0.4}, "Tl 6p": {"electrons_per_atom": 0.8, "centre_eV": null, "lower_mark_eV": null, "upper_mark_eV": -1.8}, "Cl 3p": {"electrons_per_atom": 5.6, "centre_eV": -1.87, "lower_mark_eV": -3.1, "upper_mark_eV": -0.8}}, "shares_within_0.3_eV_of_the_valence_band_top_percent": {"Cl 3p": 73, "Tl 6s": 25, "the rest": 2}, "shares_within_0.3_eV_of_the_conduction_band_bottom_percent": {"Tl 6p": 75, "Cl 3p": 14, "Tl 6s": 1, "the rest": 10}, "shares_of_the_highest_filled_state_percent": {"Cl 3p": 75, "Tl 6s": 24, "the rest": 1}, "shares_of_the_lowest_empty_state_percent": {"Tl 6p": 76, "Cl 3p": 14, "the rest": 10}}, "structure": {"cell": {"a": 4.098, "c": 21.768}, "sites": [["Na", "3a", 0, 0, 0], ["Tl", "3b", 0, 0, 0.5], ["Cl", "6c", 0, 0, 0.2633]], "relaxed_in": "r²SCAN+rVV10", "starting_structure": "a calculated one from the Alexandria database"}, "ground_state": {"method": "r²SCAN+rVV10", "program": "our DFT code", "energy_above_hull_meV_per_atom": 34, "magnetic_order": "none"}, "notes_on_the_results": {"notes": ["Part of Tl 6p lies far down, among the s bands, which pull its lower mark down to −14.1 eV, and can pull its centre too, which comes out at −4.56 eV, so neither is given as a value."]}, "run_times": {"this_property": ["Our DFT code, r²SCAN+rVV10 single point with density of states (4 atoms, 7×7×7 k-mesh, 16×16×16 k-mesh for the density of states): 10 s on 16 vCPUs (Intel Xeon)."]}}